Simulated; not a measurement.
{"formula": "BiInS3", "space_group": "P2_1/m", "property": "band gap under pressure", "method": {"name": "r²SCAN+rVV10, from cells of slightly less and more volume with the shape and atoms relaxed, at 0 K", "program": "dft", "known_error": "In our tests of r²SCAN on nine mostly stiff crystals without moments, the gap's dE/d ln V was on average 1.0 eV from the measured one and its dE/dP 7 meV per GPa, though a soft crystal's error per GPa can be many times that."}, "notes": ["The slopes leave out spin–orbit coupling, which can change them.", "The remaining notes are on the crystal's structure and ground state.", "Without spin–orbit coupling, the gap in r²SCAN+rVV10 of a compound of Pb, Bi or Po can be far wider than the real one, as it is in PbTe and Bi₂Te₃.", "With spin–orbit coupling a gap in r²SCAN+rVV10 is usually too narrow, so it needn't be nearer the real one than the gap without."], "caution": "Some of these results are doubtful; see the notes after them.", "values": {"gap_slope_with_pressure_meV_per_GPa": null, "gap_slope_with_log_volume_eV": null, "least_direct_gap_slope_with_log_volume_eV": null, "hydrostatic_bulk_modulus_GPa": 37.6}, "structure": {"cell": {"a": 6.535, "b": 3.887, "c": 9.791, "beta": 92.66}, "sites": [["Bi", "2e", 0.1092, 0.25, 0.3512], ["In", "2e", 0.7436, 0.25, 0.9946], ["S", "2e", 0.0713, 0.25, 0.851], ["S", "2e", 0.4269, 0.25, 0.1474], ["S", "2e", 0.748, 0.25, 0.4799]], "relaxed_in": "r²SCAN+rVV10", "starting_structure": "a calculated one from the Materials Project"}, "ground_state": {"method": "r²SCAN+rVV10", "program": "dft", "energy_above_hull_meV_per_atom": 29, "band_gap_eV": 1.58, "band_gap_with_spin_orbit_eV": 1.08, "magnetic_order": "none"}, "notes_on_the_results": {"notes": ["With 2% less and more volume (steps of 0.02 in ln V), and the shape and atoms relaxed, the pressure changes by +0.83 and −0.68 GPa, which is a bulk modulus of 37.6 GPa. Each 1% of volume changes a by 0.38%, b by 0.18% and c by 0.41%, and the angles too.", "The r²SCAN+rVV10 gap changes by −36 meV when squeezed and by +16 meV when stretched. Those make no single slope. The squeezed side alone gives a dE/d ln V of 1.82 eV and the stretched side 0.81, and neither counts as a result.", "The least direct gap changes by −56 meV when squeezed and by +43 meV when stretched. Those make no single slope. The squeezed side alone gives a dE/d ln V of 2.80 eV and the stretched side 2.17, and neither counts as a result.", "The remaining notes are on the crystal's structure and ground state.", "The crystal lies 29 meV per atom above another structure of this formula, one built by analogy with a form of InSbS₃, in space group Pnma."]}, "run_times": {"this_property": ["r²SCAN+rVV10 relaxation in a fixed cell, 9 runs (10 atoms, 150 k-points): from 10 s (4 steps) to 21 s (6 steps) on 16 vCPUs (AMD EPYC), summing to 2.5 min.", "r²SCAN+rVV10 single point with band energies (10 atoms, 36 k-points, bands at 51 k-points): 11 s on 4 vCPUs (AMD EPYC).", "r²SCAN+rVV10 single point with band energies, 2 runs (10 atoms, 36 k-points, bands at 51 k-points): 6 s each on 16 vCPUs (AMD EPYC).", "Together these used 44 vCPU-minutes."]}}